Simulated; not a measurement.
{"formula": "Nb3PoI7", "space_group": "P3m1", "property": "relaxed structure and formation energy", "method": {"name": "r²SCAN+rVV10", "program": "our DFT code", "known_error": "On layered crystals in our tests, it missed measured formation enthalpies by 0.08 eV per atom and volumes by 1.9% on average."}, "notes": ["A learned potential took the relaxation's first steps, and DFT finished it. No distortion of lower symmetry was looked for, except any that an order of spins or orbitals brings, so the crystal may be unstable against one.", "The values with spin–orbit coupling rest on a further run, with no atom moved. All the others leave it out. In our tests on six compounds, our DFT code and VASP differed by 0.01 eV per atom on average in the coupling's effect on the formation energy.", "The hull is built from a list of measured and predicted phases of these elements, in the same method. Most of those were relaxed by a learned potential and then loosely by DFT, which in a few left the potential's cell as it was.", "In our tests the cohesive energies of 22 transition metals missed by 0.4 eV per atom on average, and a compound carries its elements' errors in proportion.", "Without spin–orbit coupling, which lowers free atoms of Tl, Pb, Bi and Po, the cohesive energy is too high.", "The density takes Po's mass number as 209.", "A label such as I1 counts that element's sites, in the structure's order.", "Nearly all the compounds of Po from which the hull is built are copies of like elements' compounds, so a missing competing phase is likelier than usual.", "Polonium has no stable isotope, so this crystal is radioactive.", "Without spin–orbit coupling, the gap in r²SCAN+rVV10 of a compound of Pb, Bi or Po can be far wider than the real one, as it is in PbTe and Bi₂Te₃.", "With spin–orbit coupling a gap in r²SCAN+rVV10 is usually too narrow, so it needn't be nearer the real one than the gap without."], "caution": "Some of these results are doubtful; see the notes after them.", "structure": {"cell": {"a": 7.679, "c": 7.049}, "sites": [["Nb", "3d", 0.1322, 0.8678, 0], ["Po", "1a", 0, 0, 0.3082], ["I", "1b", "1/3", "2/3", 0.7889], ["I", "3d", 0.501, 0.499, 0.2194], ["I", "3d", 0.8306, 0.1694, 0.7403]], "relaxed_in": "r²SCAN+rVV10", "before_relaxation": {"source": "a guess, made by putting other elements into another crystal's structure, with its cell estimated from like compounds, by learned potentials and a fit to DFT's volumes", "space_group": "P3m1", "cell": {"a": 7.749, "c": 7.485}, "sites": [["Nb", "3d", 0.132, 0.868, 0], ["Po", "1a", 0, 0, 0.2925], ["I", "1b", "1/3", "2/3", 0.8018], ["I", "3d", 0.5015, 0.4985, 0.2012], ["I", "3d", 0.8328, 0.1672, 0.7535]]}}, "values": {"formation_energy_eV_per_atom": -0.624, "energy_above_hull_meV_per_atom": 0, "cohesive_energy_eV_per_atom": 3.62, "band_gap_eV": 0.56, "gap_is_direct": true, "least_direct_gap_eV": 0.56, "density_g_per_cm3": 6.35, "volume_Å3_per_atom": 32.73, "magnetic_order": "none", "formation_energy_with_spin_orbit_eV_per_atom": -0.595, "band_gap_with_spin_orbit_eV": 0.45, "least_direct_gap_with_spin_orbit_eV": 0.45, "dimensions_of_bonding": 2, "is_polar": true, "nearest_neighbours_Å": {"Nb–I": 2.75, "Nb–Po": 2.8}, "neighbours": {"Nb": "5 I (2 at 2.75, 2 at 2.93 and 1 at 3.06 Å), 1 Po at 2.80 Å and 2 Nb at 3.05 Å", "Po": "3 Nb at 2.80 Å", "I1": "3 Nb at 3.06 Å", "I2": "2 Nb at 2.93 Å (105° apart)", "I3": "2 Nb at 2.75 Å (67° apart)"}, "lowest_mixture_of_other_formulas": [{"formula": "Nb3I8", "space_group": "R-3m", "share_of_atoms": 0.864, "formation_energy_eV_per_atom": -0.658, "structure_is_from": "the Materials Project"}, {"formula": "Nb2Po6I", "space_group": "P2_1/c", "share_of_atoms": 0.074, "formation_energy_eV_per_atom": -0.275, "structure_is_by_analogy": true}, {"formula": "NbPo2", "space_group": "C2/m", "share_of_atoms": 0.062, "formation_energy_eV_per_atom": -0.252, "structure_is_by_analogy": true}], "energy_above_that_mixture_meV_per_atom": -20}, "notes_on_the_results": {"notes": ["With a gap as narrow as this crystal's, r²SCAN+rVV10 can put the wrong valley lowest, as it does in Ge.", "Through its 5 I, Nb shares edges with 2 Nb, and corners with 2 Nb (Nb–I–Nb 67°). That count leaves out Po.", "The strongest bonds, judged by their lengths, form layers, and the shortest contact between those is Po–I at 3.79 Å.", "The formation energy is relative to bcc Nb, simple cubic Po and solid I₂.", "Another structure of this formula, one built by analogy with a form of Nb₃TeI₇, in space group P6_3mc, lies 1 meV per atom below the crystal, which counts as a tie, and has nearly the same volume.", "The relaxed crystal is itself among the listed phases, one built by analogy with a form of Nb₃TeI₇.", "No lower state came from starting with parallel or opposed spins.", "The band gap is direct, at Γ.", "Spin–orbit coupling changes the gap by at most a third, and on average narrows the direct gaps by under a third of the least one, so the bands are taken not to be inverted by it."]}, "run_times": {"relaxation_and_ground_state": ["The learned potential PET-MAD, first guess at the structure, which DFT may not use (11 atoms): 15 s on 4 vCPUs (AMD EPYC).", "Our DFT code, r²SCAN+rVV10 single point, 4 runs (11 atoms): from 24 s (48 k-points, light settings) to 2.3 min (3×3×3 k-mesh, spin-polarised) on 4 vCPUs (Intel Xeon), summing to 4.5 min.", "Our DFT code, r²SCAN+rVV10 single point (11 atoms, 48 k-points, spin-polarised, light settings): 72 s on 16 vCPUs (Intel Xeon).", "Our DFT code, r²SCAN+rVV10 relaxation, 3 runs (11 atoms): from 35 s (4×4×4 k-mesh, 2 steps) to 3.2 min (4×4×4 k-mesh, 14 steps) on 16 vCPUs (Intel Xeon), summing to 4.7 min.", "Our DFT code, r²SCAN+rVV10 single point with band energies (11 atoms, 80 k-points, bands at 51 k-points): 38 s on 16 vCPUs (Intel Xeon).", "Our DFT code, r²SCAN+rVV10 single point with band energies (11 atoms, 80 k-points, bands at 10 k-points): 57 s on 4 vCPUs (Intel Xeon).", "Our DFT code, r²SCAN+rVV10+SOC single point with band energies, 2 runs (11 atoms, 48 k-points): 1.9 min (bands at 7 k-points) and 5.5 min (with a search for the band edges over many further k-points) on 16 vCPUs (Intel Xeon).", "Together these used 4.1 vCPU-hours."]}}